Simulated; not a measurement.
{"formula": "Mo2Rh6Pt", "space_group": "Fmmm", "property": "plasma frequency and Fermi velocity", "method": {"name": "r²SCAN", "program": "The DFT code and BoltzTraP2 26.3.1", "known_error": "In our tests on 28 metals, its plasma frequencies missed the measured ones by 13% in the median and were mostly too high, most of all in the magnets Fe and FeSn, at 1.7 and 2.6 times the measured."}, "notes": ["BoltzTraP2 interpolated the bands from 5040 irreducible k-points. The sums over the Fermi surface are at 300 K, without spin–orbit coupling. The plasma frequency is Drude's, unscreened. All electrons are taken to have one mean free path λ, which isn't calculated. Correlations that make electrons heavier are left out."], "values": {"plasma_frequency_eV": 4.82, "rms_fermi_velocity_1e5_m_per_s": 3.58, "resistivity_times_mean_free_path_1e-16_ohm_m2": 8.7, "lowest_plasma_frequency_eV": 3.86, "highest_plasma_frequency_eV": 5.62, "resistivity_times_mean_free_path_along_best_axis_1e-16_ohm_m2": 6.54, "resistivity_times_mean_free_path_along_worst_axis_1e-16_ohm_m2": 12.4}, "structure": {"cell": {"a": 3.871, "b": 11.408, "c": 11.612}, "sites": [["Mo", "8i", 0, 0, 0.3359], ["Rh", "8h", 0, 0.3326, 0], ["Rh", "16m", 0, 0.1618, 0.1699], ["Pt", "4a", 0, 0, 0]], "relaxed_in": "r²SCAN", "starting_structure": "a calculated one from the Alexandria database"}, "ground_state": {"method": "r²SCAN", "program": "dft", "energy_above_hull_meV_per_atom": 72, "magnetic_order": "none"}, "notes_on_the_results": {"notes": ["The plasma frequency is 5.62 eV along a, 4.80 along c and 3.86 along b, with a root mean square of 4.82. On their own k-mesh, these sums have 0.99 states per eV and atom at the Fermi level.", "The resistivity times λ is 6.54 × 10⁻¹⁶ Ω m² along a, 8.98 along c and 12.4 along b, with a harmonic mean of 8.70."]}, "run_times": {"this_property": ["r²SCAN single point with band energies (9 atoms, 375 k-points, bands at 121 k-points): 22 s on 4 vCPUs (Intel Xeon).", "r²SCAN single point with band energies, 13 runs (9 atoms, 375 k-points): from 15 s (bands at 259 k-points) to 33 s (bands at 1,008 k-points) on 16 vCPUs (Intel Xeon), summing to 4.9 min.", "BoltzTraP2, band interpolation and Boltzmann transport, 4 runs (9 atoms, 10 bands): from 4 s (121 irreducible k-points) to 25 s (1,781 irreducible k-points) on 4 vCPUs (AMD EPYC), summing to 41 s.", "BoltzTraP2, band interpolation and Boltzmann transport (9 atoms, 10 bands, 5,040 irreducible k-points): 73 s on 32 vCPUs (AMD EPYC).", "Together these used 2.0 vCPU-hours."]}}